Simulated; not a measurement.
{"formula": "Ti4GaGeN2", "space_group": "P-6m2", "property": "plasma frequency and Fermi velocity", "method": {"name": "r²SCAN", "program": "The DFT code and BoltzTraP2 26.3.1", "known_error": "In our tests on 28 metals, its plasma frequencies missed the measured ones by 13% in the median and were mostly too high, most of all in the magnets Fe and FeSn, at 1.7 and 2.6 times the measured."}, "notes": ["BoltzTraP2 interpolated the bands from 364 irreducible k-points. The sums over the Fermi surface are at 300 K, without spin–orbit coupling. The plasma frequency is Drude's, unscreened. All electrons are taken to have one mean free path λ, which isn't calculated. Correlations that make electrons heavier are left out."], "values": {"plasma_frequency_eV": 4.09, "rms_fermi_velocity_1e5_m_per_s": 4.3, "resistivity_times_mean_free_path_1e-16_ohm_m2": 13.9, "lowest_plasma_frequency_eV": 2.88, "highest_plasma_frequency_eV": 4.58, "resistivity_times_mean_free_path_along_best_axis_1e-16_ohm_m2": 11.9, "resistivity_times_mean_free_path_along_worst_axis_1e-16_ohm_m2": 20.9}, "structure": {"cell": {"a": 3.012, "c": 13.043}, "sites": [["Ti", "2g", 0, 0, 0.3424], ["Ti", "2h", "1/3", "2/3", 0.1655], ["Ga", "1a", 0, 0, 0], ["Ge", "1d", "1/3", "2/3", 0.5], ["N", "2i", "2/3", "1/3", 0.2525]], "relaxed_in": "r²SCAN", "starting_structure": "a calculated one from the Open Quantum Materials Database"}, "ground_state": {"method": "r²SCAN", "program": "dft", "energy_above_hull_meV_per_atom": 28, "magnetic_order": "none"}, "notes_on_the_results": {"notes": ["The plasma frequency is 4.58 eV in the ab plane and 2.88 along c, with a root mean square of 4.09. On their own k-mesh, these sums have 0.44 states per eV and atom at the Fermi level.", "The resistivity times λ is 11.9 × 10⁻¹⁶ Ω m² in the ab plane and 20.9 along c, with a harmonic mean of 13.9."]}, "run_times": {"this_property": ["r²SCAN single point with band energies, 2 runs (8 atoms, 507 k-points): 15 s (bands at 81 k-points) and 20 s (bands at 156 k-points) on 4 vCPUs (AMD EPYC).", "r²SCAN single point with band energies, 3 runs (8 atoms, 507 k-points): from 10 s (bands at 364 k-points) to 12 s (bands at 320 k-points) on 16 vCPUs (AMD EPYC), summing to 32 s.", "BoltzTraP2, band interpolation and Boltzmann transport, 3 runs (8 atoms, 7 bands): from 7 s (81 irreducible k-points) to 8 s (364 irreducible k-points) on 4 vCPUs (AMD EPYC), summing to 22 s.", "Together these used 12 vCPU-minutes."]}}